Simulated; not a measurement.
{"formula": "BaIrIn4", "space_group": "Pmma", "property": "surface energy and work function", "of": {"face": "(1 0 1)", "termination": "half a plane of In, with Ba at 0.85 Å beneath it as cut"}, "method": {"name": "r²SCAN on a slab", "program": "dft", "known_error": "In our r²SCAN tests, work functions were 0.2 eV too low on average and up to 0.7 (37 faces of 16 crystals), and five elements' mean surface energies within 21% of measurement; compounds' are untested."}, "notes": ["The surface stress is rough: in our test on one face of a metal, it went from 0.8 to 1.9 N/m with the mesh and the thickness.", "The cut leaves half of one plane on each side, and a face that ends in a whole plane can have very different values.", "The cut breaks 21.1 Ba–In (3.49 to 3.84 Å), 13.4 In–In (3.13 to 3.51 Å) and 1.9 Ir–In (2.61 Å) bonds per nm², for the two new faces together.", "The slab is bare and stoichiometric. A learned potential (PET-OMat) chose its cut and starting positions, from which r²SCAN relaxed it. A reconstruction may have been missed, and no other thickness was tried.", "The values leave out spin–orbit coupling."], "values": {"surface_energy_J_per_m2": 0.85, "work_function_eV": 3.32, "tensile_surface_stress_averaged_over_directions_N_per_m": 0.9, "outer_atoms_move_out_from_slab_middle_A": {"In": -0.02}}, "structure": {"cell": {"a": 8.705, "b": 4.416, "c": 8.006}, "sites": [["Ba", "2e", 0.25, 0, 0.395], ["Ir", "2e", 0.25, 0, 0.8191], ["In", "2a", 0, 0, 0], ["In", "2f", 0.25, 0.5, 0.0567], ["In", "4j", 0.0695, 0.5, 0.7055]], "relaxed_in": "r²SCAN", "starting_structure": "a measured one from the Crystallography Open Database", "slab": {"atoms": 48, "thickness_A": 11.8, "surface_cell": {"a": 4.42, "b": 23.65, "gamma": 90.0}}}, "ground_state": {"method": "r²SCAN", "program": "dft", "energy_above_hull_meV_per_atom": 2, "magnetic_order": "none"}, "notes_on_the_results": {"notes": ["Another cut of this face gives 0.86 J/m², as the mean of its two sides."]}, "run_times": {"this_property": ["The learned potential PET-OMat, first guess at the structure, which DFT may not use (12 atoms): 9 s on 4 vCPUs (AMD EPYC).", "The learned potential PET-OMat, screening and relaxations of candidate slabs, 3 runs (at most 112 atoms): from 57 s (1 face) to 4.0 min (13 faces) on 16 vCPUs, summing to 6.0 min.", "r²SCAN relaxation in a fixed cell, 5 runs (cell with vacuum): from 34 s (24 atoms, 45 k-points, 4 steps) to 4.1 min (24 atoms, 36 k-points, 6 steps) on 16 vCPUs, summing to 9.9 min.", "r²SCAN single point, 10 runs: from 21 s (12 atoms, 819 k-points) to 3.7 min (48 atoms, 52 k-points, cell with vacuum) on 16 vCPUs, summing to 13 min.", "Together these used 7.7 vCPU-hours.", "These runs were for 5 cuts of its faces together."]}}